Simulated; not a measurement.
{"formula": "Zr7PS12", "space_group": "R-3", "property": "optical response and colour of a metal", "method": {"name": "r²SCAN", "program": "dft", "known_error": "In our tests on 21 metals, its reflectance near 633 nm missed the measured one by 4 percentage points in the median, but by 19 to 28 in copper, TiN and AuAl₂, and in an earlier test by 38 in VN."}, "notes": ["The spectrum is that of independent particles, without local fields or spin–orbit coupling. The free electrons' damping isn't calculated, but taken as 0.1 eV. The transitions between bands are smeared by 0.1 eV, and their lifetimes, which would smooth peaks and dips, are left out.", "A reflectance is a flat surface's at normal incidence, and the colour is that of its mirror reflection in daylight. They and ε are means over polarisations. The film is free-standing and has that mean ε, and the sunlight is AM1.5G. The sphere is far smaller than the wavelength, and a value for a range is a mean over photon energy.", "The lowest plasmon is taken as the first energy at which ε₁ rises through zero with an ε₂ under 2, or under 5 if that zero is sharp. The strongest peak of energy loss can lie far higher. Over 8 eV ε₁ often grazes zero, so the plasmon can be many eV wide, and another zero could have counted. Its energy hasn't been tested against measurement."], "structure": {"cell": {"a": 13.298, "c": 8.991}, "sites": [["Zr", "3a", 0, 0, 0], ["Zr", "18f", 0.0506, 0.1854, 0.3269], ["P", "3b", 0, 0, 0.5], ["S", "18f", 0.0275, 0.5864, 0.1629], ["S", "18f", 0.0477, 0.1729, 0.83]], "relaxed_in": "r²SCAN", "starting_structure": "a calculated one from the Alexandria database"}, "values": {"unscreened_plasma_energy_of_free_electrons_eV": 1.69, "least_unscreened_plasma_energy_over_polarisations_eV": 1.56, "polarisation_of_plasmon_and_onset": "across c", "lowest_plasmon_eV": 19.45, "interband_onset_eV": null, "reflectance_percent": {"450 nm": 38, "550 nm": 37, "633 nm": 33, "650 nm": 33}, "permittivity_at_633_nm": {"ε1": 12, "ε2": 5.0}, "interband_ε2": {"0.5 eV": 3.7, "0.75 eV": 2.2, "1 eV": 1.4, "1.25 eV": 1.7, "1.5 eV": 2.6, "2 eV": 5.2, "3 eV": 9.5, "5 eV": 5.5}, "colour_CIELAB": {"L*": 67, "a*": -4, "b*": -2, "C*": 4}, "sunlight_absorbed_by_an_opaque_piece_percent": 69, "daylight_through_a_10_nm_film_percent": 41, "width_of_hyperbolic_range_eV": 0.0, "absorption_of_a_small_sphere_in_water_um2_per_um3": {"400 to 700 nm": 9.6, "700 to 1350 nm": 1.9}, "mean_interband_ε2_from_800_to_2500_nm": 2.2}, "ground_state": {"method": "r²SCAN", "program": "dft", "energy_above_hull_meV_per_atom": 66, "magnetic_order": "none"}, "notes_on_the_results": {"notes": ["The free electrons' plasma energy is 1.69 eV (1.7 across c and 1.6 along c). The plasmon is given for light polarised across c, where the crystal conducts best. That polarisation's ε₁ first rises through zero at 0.61 eV, but with an ε₂ of 3.7 that is too damped to count as a plasmon. With such a loss a zero counts only if its width is under a fifth of its energy, and this one's width is 0.24 eV, which depends on the assumed damping. The lowest zero that is sharp, or has little loss, is the plasmon at 19.45 eV.", "Up to 8 eV, the mean ε₂ of the transitions between bands has local peaks of 11 at 2.6 eV and 7.0 at 6.1 eV. For light polarised across c, the ε₂ of the transitions between bands is already over 1 at 0.3 eV, the lowest energy that is looked at, so no onset is given. A clear window, in which it stays under 1 just above the plasmon, is looked for only where the plasmon lies under 5 eV.", "At 633 nm, depending on the polarisation, it reflects 32% across c and 36% along c, a contrast of 4 points.", "Between 0.5 and 5 eV, a small sphere of it in water absorbs with its most prominent peak at 0.54 eV, where its cross-section for each volume is 9.5 μm² per μm³ and ε is −2.6 + 4.5i for the polarisation that absorbs most. By 5 eV that cross-section has risen further, to 39. The sphere's plasmon needs ε₁ near −3.5 and a small ε₂.", "From 6.58 eV to 7.06 eV, ε₁ is negative for one polarisation and positive for another, and that is the widest of several such stretches. But to count as hyperbolic it has to be larger in size than ε₂ in both, and no such range is 0.05 eV wide. Within that stretch it comes nearest at 6.80 eV, where ε is 0.62 + 6.0i across c and −0.58 + 6.0i along c.", "The remaining notes are on the crystal's structure and ground state.", "The ground state's Fermi level lies about 0.3 eV above a gap of about 0.9 eV, with 1 electron between them for every 20 atoms."]}, "run_times": {"this_property": ["r²SCAN single point with independent-particle optics (20 atoms, 162 k-points, 245 bands, k·p interpolation between the k-points): 87 s on 16 vCPUs (Intel Xeon)."]}}